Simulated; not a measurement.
{"formula": "Li3Pa3HfSe8", "space_group": "R-3m", "property": "effective masses", "method": {"name": "r²SCAN without spin–orbit coupling or phonons, as the bare bands' conductivity masses, averaged over each edge's carriers at 300 K", "program": "The DFT code and BoltzTraP2 26.3.1", "known_error": "Our tests don't cover masses that fail their checks, or that are from a gap under 0.1 eV."}, "notes": ["Carrier masses, by BoltzTraP2 on the DFT code's bands in r²SCAN without spin–orbit coupling, whose gap is 0.06 eV. They are averaged over the carriers in all of a band edge's valleys at 300 K, with one relaxation time. The figures in these notes are only a guide, and aren't given as values.", "In reality an actinide's 5f bands are much changed by spin–orbit coupling and by correlation, which are left out, so the figures for any edge that is made of them are only a rough guide.", "The remaining notes are on the crystal's structure and ground state.", "Few compounds of Pa have been made, so a missing competing phase is likelier than usual.", "A partly filled 5f shell has several states in r²SCAN, and a calculation can end in one that is up to 0.1 eV per atom above the lowest, with another gap and another ranking of the magnetic orders.", "r²SCAN puts the filled 5f levels of protactinium too high and the empty ones too low, so the real gap may be much wider than r²SCAN's.", "The ground state's band edges weren't searched for again with spin–orbit coupling, so its gap with that may be too wide. The ground state's two gaps alone don't show whether spin–orbit coupling has inverted the bands.", "r²SCAN can choose the wrong magnetic order, or give one to a crystal that really has none."], "caution": "Some of these results are doubtful; see the notes after them.", "structure": {"cell": {"a": 7.982, "c": 20.028}, "sites": [["Li", "9d", 0.5, 0, 0.5], ["Pa", "9e", 0.5, 0, 0], ["Hf", "3a", 0, 0, 0], ["Se", "6c", 0, 0, 0.2437], ["Se", "18h", 0.1559, 0.8441, 0.0822]], "relaxed_in": "r²SCAN", "starting_structure": "a calculated one from the Alexandria database"}, "values": {"electron_mass_mₑ": null, "hole_mass_mₑ": null}, "ground_state": {"method": "r²SCAN", "program": "dft", "energy_above_hull_meV_per_atom": 34, "magnetic_order": "antiferromagnetic"}, "notes_on_the_results": {"notes": ["Electrons: 1.02 mₑ in the ab plane and 13.9 along c, with a harmonic mean of 1.48. Their density-of-states mass, with all bands and valleys, is 2.79 mₑ. At the edge's own wavevector, the next band of its spin lies 0.27 eV higher. Among the states within 0.1 eV of the edge, that vertical distance falls to about 0.17 eV.", "Holes: 1.57 mₑ in the ab plane and 11.4 along c, with a harmonic mean of 2.20. Their density-of-states mass, with all bands and valleys, is 4.10 mₑ. At the edge's own wavevector, the next band of its spin lies 0.13 eV lower. Among the states within 0.1 eV of the edge, that vertical distance falls to about 0.03 eV.", "The magnetic cell is twice as large as the crystal's primitive cell. That folds the bands, so the next band can be the same one, brought from another wavevector.", "With a gap under 0.1 eV the masses are unsure, since a slight error in the levels could close it, or change a light mass greatly.", "The remaining notes are on the crystal's structure and ground state.", "The ground state's moments on protactinium are the spins alone, without the orbital moments that spin–orbit coupling brings. The real moments on protactinium, and their order, may be quite different, or they may vanish."]}, "run_times": {"this_property": ["r²SCAN single point with band energies, 6 runs (30 atoms, 200 k-points, spin-polarised): from 62 s (bands at 12 k-points) to 8.9 min (bands at 320 k-points) on 16 vCPUs (Intel Xeon), summing to 28 min.", "BoltzTraP2, band interpolation and Boltzmann transport (30 atoms, 22 bands, 348 irreducible k-points): 11 s on 4 vCPUs (AMD EPYC).", "Together these used 7.5 vCPU-hours."]}}